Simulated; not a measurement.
{"about": "The threshold displacement energy is the least kinetic energy that one atom of a crystal has to be given for a defect to be left behind. It decides which ions and electrons damage the crystal in plasma etching, ion implantation and electron microscopy, and it depends strongly on the direction of the kick.", "case": "Sb, bonded to 4 Ga, in GaSb (zinc blende structure), kicked in one direction (random direction 6, along [0.17 −1 0.01], 48° from pointing at a bonded neighbour)", "series": ["Displacing Sb, bonded to 4 Ga, in GaSb (zinc blende structure), as the kick's direction (indexed in cubic axes) changes", "Displacing an atom X, bonded to 4 A, in crystals AX of the zinc blende structure, with the kick's direction fixed (random direction 6, along [0.17 −1 0.01], 48° from pointing at a bonded neighbour), as the crystal changes"], "method": "Born–Oppenheimer molecular dynamics in r²SCAN, in VASP (plane waves to 300 eV, the PAW files Ga, Sb, one mean-value k-point, no spin, and Gaussian smearing of 0.1 eV), in a cell of 144 atoms at the lattice constants of r²SCAN. One atom of the relaxed crystal is given the kick, and our own velocity Verlet integrator moves the atoms on VASP's forces. Friction on the half of the atoms that lie farthest from the kick stands in for the rest of the crystal. A trajectory ends once every atom is back on a site of its own element, though not necessarily its first one, or once the damage has stopped changing. What is left is then relaxed, and counts as damage if an atom is still out of place and the cell lies over 0.5 eV above the perfect one. The kick is raised in strides of 20%, or more while no atom gets far, and the first stride that leaves damage is halved. Where an atom first went over 1.8 bonds and came back, at under two thirds of the threshold, the kicks 9.5% on either side are tried too.", "limits": "The nuclei are classical and start at rest, with no thermal or zero-point motion, which would blur the threshold. The electrons stay in their lowest state without spin, so excited states and doping play no part. The cell as a whole is neutral, though a vacancy and an interstitial in it can take opposite charges. Damage counts as lasting if it's still there at the end, however small the barrier to its healing, so much of it may not survive at room temperature. A stronger kick doesn't always leave more damage, and a narrow window of damage can be missed between the kicks that were tried, or below them.", "tests_of_the_method": "The cell's size, the friction and the rules for ending a trajectory were tested without DFT, on 180 thresholds in eight classical models of Si, diamond, SiC, GaN, CdTe, quartz and MgO, against longer runs in cells of about 4,000 atoms with no friction, and with the damage relaxed in both. Of the thresholds for any damage, 60% were the same and 86% within 20%, but 8% differed by over a factor of 1.5, and those for a vacancy and an interstitial did about as well. In the same models a search in steps of 9.5% found a lower window of damage in a tenth of the cases, a median 30% lower. The PAW files' errors at short range are from two free atoms' energy in r²SCAN, in VASP at 400 eV, less that with all electrons, in PySCF. Of 24 relaxed vacancy–interstitial pairs that were drawn at random (in Al2O3, AlN, GaAs, Ge, MgO, Si3N4, SiC, SiGe, SiO2), and run for 0.5 ps at about 250 K, 24 lasted. ", "lab_check": "In tetrahedral semiconductors this method passed its check against measurements. It sets r²SCAN's least threshold for a vacancy and an interstitial, over 10 to 16 directions, against one study's least threshold for each atom, as measured by irradiation with electrons: Si in Si, 10.4 against 12.9 eV (−19%, Loferski and Rappaport, Phys. Rev. 111, 432 (1958)); Ge in Ge, 9.52 against 14.5 eV (−34%, Loferski and Rappaport, Phys. Rev. 111, 432 (1958)); C in diamond, 31.1 against 35 eV (−11%, Phys. Rev. B 14, 3690 (1976)); C in SiC (3C), 18 against 21 eV (−14%, Limoge, C. R. Physique 9, 370 (2008)); As in GaAs, 10.4 against 10 eV (+4%, Barry et al., IEEE Trans. Nucl. Sci. 37, 1726 (1990)); P in InP, 10.4 against 8 eV (+30%, Massarani and Bourgoin, Phys. Rev. B 34, 2470 (1986)); Ga in GaN, 23.7 against 19 eV (+25%, IEEE Trans. Nucl. Sci. (2002)). The median error is 19%, against a pass mark of 25%. Of the 13 pairs whose measured values differ by a factor of 1.5 or more, 11 are in the right order, against a mark of 80%, and the error in their log ratios is 32% of those ratios' size, against a mark of 50%. Our rule for an empty site was changed after InP's first results had been seen. That is 7 of the 14 atoms that were planned, and the rest were left out for their cost and their little use in chips. Indium in InP wasn't among them, as its two measurements disagree (3 to 4 eV, and 6.7), but our 10.4 eV is at least 55% over both, and with 6.7 the pairs' order would just miss its mark. Our damage may be among any element and has to last only a picosecond or less, whereas a measurement is put down to one element, and sees only defects that last far longer.", "crystal_in_r²SCAN": {"name": "GaSb (zinc blende structure)", "axes_in_which_directions_are_indexed_Å": {"a": [6.133, 0.0, 0.0], "b": [0.0, 6.133, 0.0], "c": [0.0, 0.0, 6.133]}, "volume_per_atom_Å³": 28.84, "masses_Da": {"Ga": 69.72, "Sb": 121.76}, "shortest_distance_between_the_supercell's_images_Å": 17.9, "the_struck_atom's_bonds_Å": {"Ga": [2.66, 2.66, 2.66, 2.66]}, "the_struck_atom's_Bader_charge": -0.31, "mean_Bader_charges": {"Ga": 0.31, "Sb": -0.31}}, "direction": {"name": "random direction 6, along [0.17 −1 0.01], 48° from pointing at a bonded neighbour", "unit_vector": [0.166, -0.986, 0.014], "atoms_near_its_line": [{"element": "Ga", "ahead_Å": 1.24, "aside_Å": 2.35}, {"element": "Ga", "ahead_Å": 1.79, "aside_Å": 1.96}, {"element": "Sb", "ahead_Å": 3.53, "aside_Å": 2.52}, {"element": "Ga", "ahead_Å": 4.77, "aside_Å": 1.77}]}, "threshold_displacement_energy_in_r²SCAN": {"for_any_lasting_damage": {"eV": 15.0, "between_eV": [14.3, 15.7]}, "for_a_vacancy_and_an_interstitial": {"eV": 18.0, "between_eV": [17.2, 18.8]}, "about": "Each is the middle of the two kicks that it lies between. The second needs an empty site: one that is left over when as many sites as possible are each given an atom of their own, within 0.8 of their shortest bond, or 0.65 for an atom of another element that has a nearer site. The second is usually sought up to three times the first, or 153 eV. The first also counts switched bonds and swapped atoms, if they cost over 0.5 eV. Either counts damage among any of the crystal's elements, and not only the struck one."}, "kicks_tried_in_r²SCAN": [{"kick_eV": 6.91, "outcome": "no damage: the crystal healed", "farthest_move_of_the_struck_atom_Å": 1.87, "most_kinetic_energy_of_another_atom_eV": 1.2, "fs": 279, "steps": 45, "drift_in_energy_as_percent_of_the_kick": 0.3}, {"kick_eV": 8.29, "outcome": "no damage: the crystal healed", "farthest_move_of_the_struck_atom_Å": 2.32, "most_kinetic_energy_of_another_atom_eV": 1.3, "fs": 410, "steps": 67, "drift_in_energy_as_percent_of_the_kick": 0.6}, {"kick_eV": 9.95, "outcome": "no damage: the crystal healed", "farthest_move_of_the_struck_atom_Å": 3.0, "most_kinetic_energy_of_another_atom_eV": 2.3, "fs": 658, "steps": 104, "drift_in_energy_as_percent_of_the_kick": 0.0}, {"kick_eV": 11.9, "outcome": "no damage: the crystal healed", "farthest_move_of_the_struck_atom_Å": 3.41, "most_kinetic_energy_of_another_atom_eV": 1.7, "fs": 567, "steps": 92, "drift_in_energy_as_percent_of_the_kick": 0.0}, {"kick_eV": 14.3, "outcome": "no damage: the crystal healed", "farthest_move_of_the_struck_atom_Å": 3.96, "most_kinetic_energy_of_another_atom_eV": 2.0, "fs": 1045, "steps": 172, "drift_in_energy_as_percent_of_the_kick": -0.2}, {"kick_eV": 15.7, "outcome": "damage with no empty site (atoms on another element's site: 1 Ga and 1 Sb)", "farthest_move_of_the_struck_atom_Å": 4.68, "most_kinetic_energy_of_another_atom_eV": 1.5, "stored_energy_eV": 1.41, "fs": 1717, "steps": 249, "drift_in_energy_as_percent_of_the_kick": -0.2}, {"kick_eV": 17.2, "outcome": "damage with no empty site (atoms between sites or sharing one: 1 Sb; atoms on another element's site: 1 Ga)", "farthest_move_of_the_struck_atom_Å": 5.77, "most_kinetic_energy_of_another_atom_eV": 2.2, "stored_energy_eV": 3.03, "fs": 1656, "steps": 244, "drift_in_energy_as_percent_of_the_kick": -0.3}, {"kick_eV": 18.8, "outcome": "damage (empty sites: 1 Sb; atoms between sites or sharing one: 1 Ga and 1 Sb)", "farthest_move_of_the_struck_atom_Å": 6.15, "most_kinetic_energy_of_another_atom_eV": 3.3, "stored_energy_eV": 6.35, "fs": 1099, "steps": 173, "drift_in_energy_as_percent_of_the_kick": -0.2}, {"kick_eV": 20.6, "outcome": "damage (empty sites: 1 Sb; atoms between sites or sharing one: 1 Ga and 1 Sb)", "farthest_move_of_the_struck_atom_Å": 6.57, "most_kinetic_energy_of_another_atom_eV": 4.6, "stored_energy_eV": 6.47, "fs": 1205, "steps": 192, "drift_in_energy_as_percent_of_the_kick": -0.1}], "course_of_the_weakest_damaging_kick_in_r²SCAN": {"kick_eV": 15.7, "columns": ["fs", "the struck atom's distance from its site, Å", "its kinetic energy, eV", "the cell's potential energy, eV"], "rows": [[7.46, 0.37, 15.07, 0.63], [12.1, 0.59, 14.14, 1.53], [16.91, 0.82, 12.93, 2.63], [24.56, 1.15, 11.05, 4.07], [35.72, 1.59, 9.22, 4.91], [50.94, 2.15, 7.86, 5.9], [78.28, 3.03, 5.22, 8.45], [120.02, 3.86, 1.08, 10.87], [172.52, 4.11, 0.19, 11.35], [255.02, 4.34, 0.31, 12.76], [382.52, 4.32, 0.55, 11.33], [577.52, 3.35, 0.09, 9.83], [862.52, 2.32, 1.17, 6.34], [1289.81, 2.28, 0.12, 5.03]], "highest_potential_energy": {"eV": 13.07, "as_percent_of_the_kick": 83, "fs": 225.0, "the_struck_atom's_distance_from_its_site_Å": 4.22}, "most_kinetic_energy_of_another_atom": {"element": "Ga", "eV": 1.47, "fs": 44.7}, "closest_approaches_Å": {"Ga–Ga": 2.17, "Ga–Sb": 2.17, "Sb–Sb": 2.45}, "error_of_the_PAW_files_for_two_free_atoms_that_close_as_percent_of_the_kick": {"Ga–Ga": 0.0, "Ga–Sb": -0.2}}, "what_it_leaves_in_r²SCAN": {"kick_eV": 15.7, "the_struck_atom_ends": "on a site of Ga, 2.4 Å from its start", "empty_sites": [], "atoms_out_of_place": 2, "those_atoms": [{"atom": "another Ga (number 120)", "moved_Å": 2.92, "nearest_site": "Sb", "from_that_site_Å": 0.27, "neighbours_Å": [["Ga", 2.43], ["Ga", 2.43], ["Ga", 2.43], ["Sb", 2.71]]}, {"atom": "the struck Sb (number 1)", "moved_Å": 2.44, "nearest_site": "Ga", "from_that_site_Å": 0.21, "neighbours_Å": [["Ga", 2.71], ["Sb", 2.86], ["Sb", 2.86], ["Sb", 2.86]]}], "atoms_that_took_a_like_atom's_site": 0, "stored_energy_eV": 1.41, "stored_as_percent_of_the_kick": 9}, "what_the_weakest_kick_that_empties_a_site_leaves_in_r²SCAN": {"kick_eV": 18.8, "the_struck_atom_ends": "on another site of its own element, 5.9 Å from its start", "empty_sites": [{"element": "Sb", "from_the_struck_atom's_site_Å": 0.0}], "atoms_out_of_place": 2, "those_atoms": [{"atom": "another Sb (number 101)", "moved_Å": 2.46, "nearest_site": "Ga", "from_that_site_Å": 1.63, "from_the_nearest_empty_site_or_its_periodic_image_Å": 8.48, "shares_that_site_with_number": 100, "neighbours_Å": [["Ga", 2.52], ["Sb", 2.79], ["Sb", 2.8]]}, {"atom": "another Ga (number 100)", "moved_Å": 1.11, "nearest_site": "Ga", "from_that_site_Å": 1.11, "from_the_nearest_empty_site_or_its_periodic_image_Å": 8.28, "shares_that_site_with_number": 101, "neighbours_Å": [["Sb", 2.52], ["Sb", 2.55], ["Sb", 2.58]]}], "atoms_that_took_a_like_atom's_site": 1, "stored_energy_eV": 6.35, "stored_as_percent_of_the_kick": 34}, "energies_by_method": {"about": "Single points in VASP, without spin, on the r²SCAN structures from the kick of 15.7 eV, each less the perfect cell's energy in the same method. They show how far the methods agree on the energies behind the threshold, and aren't thresholds themselves.", "potential_energy_of_its_highest_frame": {"r²SCAN": {"eV": 13.07}, "PBEsol": {"eV": 11.01, "percent_over_r²SCAN": -15.8}, "RPBE": {"eV": 11.4, "percent_over_r²SCAN": -12.8}, "HSE06": {"eV": 13.68, "percent_over_r²SCAN": 4.6}, "with_other_settings": {"r²SCAN on four k-points": {"eV": 12.96, "percent_over_r²SCAN": -0.8}}, "the_methods_agree_on_its_sign": true}, "energy_stored_in_the_relaxed_damage": {"r²SCAN": {"eV": 1.42}, "PBEsol": {"eV": 1.23, "percent_over_r²SCAN": -13.0}, "RPBE": {"eV": 1.27, "percent_over_r²SCAN": -10.4}, "HSE06": {"eV": 1.56, "percent_over_r²SCAN": 10.5}, "with_other_settings": {"r²SCAN on four k-points": {"eV": 1.43, "percent_over_r²SCAN": 0.8}}, "the_methods_agree_on_its_sign": true}, "spin": "In r²SCAN, a start from parallel moments on the atoms around the damage finds no lower state with spin."}, "projectiles_from_r²SCAN's_threshold_for_any_damage": {"about": "The least energy with which each could hand a free atom of this element 15.0 eV, in one head-on collision. These aren't a real ion's thresholds: it loses energy on its way in and pushes on several atoms at once, but in a compound can hand on more by way of another element's atom.", "ions_eV": {"H": 461.0, "He": 122.0, "B": 50.1, "F": 32.1, "Ar": 20.2, "As": 15.9, "Xe": 15.0}, "electron_keV": 543.0}, "doubts": ["Some of these results are doubtful; see the notes after them."], "structures": {"about": "Lengths are in Å, positions are Cartesian, and atoms are counted from 0.", "primitive_cell": {"symbols": ["Ga", "Sb"], "cell": [[0.0, 3.0667, 3.0667], [3.0667, 0.0, 3.0667], [3.0667, 3.0667, 0.0]], "positions": [[3.0667, 0.0, 3.0667], [1.5333, 1.5333, 1.5333]]}, "struck_atom_of_the_primitive_cell": 1, "supercell_in_primitive_vectors": [[-5, 2, 2], [-2, 5, -1], [2, 1, -5]], "struck_atom_of_the_supercell": {"number": 1, "starts_at": [16.867, -10.733, -1.533]}, "supercell_after_the_kick_of_15.7_eV": {"symbols": ["Ga", "Sb", "Ga", "Sb", "Ga", "Sb", "Ga", "Sb", "Ga", "Sb", "Ga", "Sb", "Ga", "Sb", "Ga", "Sb", "Ga", "Sb", "Ga", "Sb", "Ga", "Sb", "Ga", "Sb", "Ga", "Sb", "Ga", "Sb", "Ga", "Sb", "Ga", "Sb", "Ga", "Sb", "Ga", "Sb", "Ga", "Sb", "Ga", "Sb", "Ga", "Sb", "Ga", "Sb", "Ga", "Sb", "Ga", "Sb", "Ga", "Sb", "Ga", "Sb", "Ga", "Sb", "Ga", "Sb", "Ga", "Sb", "Ga", "Sb", "Ga", "Sb", "Ga", "Sb", "Ga", "Sb", "Ga", "Sb", "Ga", "Sb", "Ga", "Sb", "Ga", "Sb", "Ga", "Sb", "Ga", "Sb", "Ga", "Sb", "Ga", "Sb", "Ga", "Sb", "Ga", "Sb", "Ga", "Sb", "Ga", "Sb", "Ga", "Sb", "Ga", "Sb", "Ga", "Sb", "Ga", "Sb", "Ga", "Sb", "Ga", "Sb", "Ga", "Sb", "Ga", "Sb", "Ga", "Sb", "Ga", "Sb", "Ga", "Sb", "Ga", "Sb", "Ga", "Sb", "Ga", "Sb", "Ga", "Sb", "Ga", "Sb", "Ga", "Sb", "Ga", "Sb", "Ga", "Sb", "Ga", "Sb", "Ga", "Sb", "Ga", "Sb", "Ga", "Sb", "Ga", "Sb", "Ga", "Sb", "Ga", "Sb", "Ga", "Sb"], "cell": [[12.2667, -9.2, -9.2], [12.2667, -9.2, 9.2], [-12.2667, -9.2, 9.2]], "positions": [[18.3, -12.19, -0.1], [15.44, -12.14, -2.94], [18.39, -15.33, 3.07], [16.89, -13.78, 1.53], [18.4, -18.4, 6.13], [16.87, -16.86, 4.6], [21.47, -15.32, 6.14], [19.94, -13.8, 4.6], [18.4, -21.46, 9.2], [16.87, -19.93, 7.67], [12.26, -9.15, -3.01], [10.73, -7.66, -4.6], [12.25, -12.21, 0.05], [10.73, -10.73, -1.53], [15.41, -9.29, -0.08], [13.83, -7.67, -1.49], [12.27, -15.33, 3.08], [10.73, -13.81, 1.54], [15.33, -12.27, 3.06], [13.82, -10.7, 1.55], [12.26, -18.4, 6.13], [10.73, -16.86, 4.61], [15.33, -15.33, 6.13], [13.81, -13.79, 4.6], [18.4, -12.27, 6.12], [16.87, -10.73, 4.59], [12.26, -21.46, 9.19], [10.72, -19.93, 7.66], [15.33, -18.39, 9.2], [13.8, -16.87, 7.66], [18.4, -15.33, 9.2], [16.87, -13.8, 7.67], [12.27, -24.52, 12.27], [10.74, -22.99, 10.73], [9.19, -9.19, 0.01], [7.67, -7.66, -1.54], [6.12, -15.33, 3.07], [4.61, -13.8, 1.53], [9.2, -12.27, 3.07], [7.67, -10.73, 1.54], [12.27, -9.2, 3.08], [10.73, -7.67, 1.55], [6.04, -18.49, 6.21], [4.63, -16.87, 4.63], [9.19, -15.34, 6.15], [7.67, -13.81, 4.6], [12.27, -12.27, 6.14], [10.73, -10.74, 4.6], [15.34, -9.2, 6.12], [13.8, -7.66, 4.6], [9.17, -18.4, 9.2], [7.64, -16.89, 7.64], [12.25, -15.35, 9.2], [10.74, -13.8, 7.67], [15.34, -12.26, 9.19], [13.81, -10.73, 7.66], [9.2, -21.46, 12.26], [7.64, -19.97, 10.72], [12.26, -18.41, 12.26], [10.72, -16.88, 10.74], [3.07, -12.27, 3.06], [1.53, -10.73, 1.53], [6.13, -9.2, 3.08], [4.61, -7.67, 1.54], [9.21, -6.13, 3.07], [7.67, -4.6, 1.53], [3.06, -15.34, 6.13], [1.54, -13.8, 4.6], [6.13, -12.28, 6.14], [4.6, -10.74, 4.6], [9.2, -9.2, 6.14], [7.67, -7.66, 4.6], [6.13, -15.37, 9.21], [4.61, -13.82, 7.67], [9.2, -12.27, 9.2], [7.66, -10.73, 7.66], [12.27, -9.2, 9.19], [10.74, -7.66, 7.66], [6.14, -18.41, 12.25], [4.58, -16.89, 10.74], [9.18, -15.34, 12.26], [7.66, -13.81, 10.72], [12.23, -12.31, 12.23], [10.73, -10.72, 10.73], [9.19, -18.4, 15.32], [7.66, -16.87, 13.8], [3.03, -6.16, 3.04], [1.53, -4.6, 1.51], [6.18, -3.02, 3.06], [4.6, -1.53, 1.53], [0.0, -12.27, 6.13], [-1.53, -10.74, 4.6], [3.07, -9.21, 6.13], [1.53, -7.68, 4.6], [6.18, -6.14, 6.19], [4.66, -4.67, 4.54], [0.0, -15.34, 9.2], [-1.53, -13.8, 7.67], [3.08, -12.27, 9.2], [1.54, -10.74, 7.67], [6.14, -9.2, 9.21], [4.6, -7.68, 7.67], [9.21, -6.13, 9.2], [7.67, -4.57, 7.7], [3.08, -15.33, 12.27], [1.54, -13.81, 10.73], [6.14, -12.28, 12.26], [4.6, -10.74, 10.74], [9.19, -9.19, 12.27], [7.67, -7.66, 10.74], [6.13, -15.33, 15.33], [4.6, -13.79, 13.8], [9.19, -12.26, 15.34], [7.66, -10.73, 13.8], [6.14, -18.39, 18.4], [4.6, -16.87, 16.86], [3.11, 0.05, 3.06], [1.53, 1.54, 1.53], [-0.04, -6.16, 6.1], [-1.56, -4.6, 4.6], [4.75, -1.38, 7.83], [1.45, -1.46, 4.53], [-3.06, -12.26, 9.2], [-4.6, -10.73, 7.66], [0.0, -9.21, 9.2], [-1.54, -7.68, 7.67], [3.11, -6.15, 9.25], [1.45, -4.67, 7.74], [0.01, -12.28, 12.26], [-1.53, -10.74, 10.74], [3.07, -9.21, 12.28], [1.52, -7.68, 10.75], [0.01, -15.33, 15.33], [-1.53, -13.79, 13.8], [3.07, -12.26, 15.34], [1.53, -10.74, 13.8], [3.07, -15.33, 18.4], [1.54, -13.8, 16.87], [-3.07, -6.14, 9.2], [-4.6, -4.6, 7.67], [-3.06, -9.2, 12.27], [-4.6, -7.66, 10.74], [-3.07, -12.27, 15.33], [-4.6, -10.7, 13.83]]}}, "notes_on_the_results": {"doubts": ["At 17.2 eV a site of Ga is filled only by an atom of Sb that is 0.53 bonds from it, and could also be called empty, so the threshold for a vacancy may rest on our rule for an empty site."]}, "run_times": ["r²SCAN relaxation of the crystal's own cell in VASP (2 atoms): 38 s on 16 vCPUs (AMD EPYC).", "r²SCAN relaxation in VASP (144 atoms): 487 s on 32 vCPUs (AMD EPYC).", "a leg of a r²SCAN trajectory in VASP, 21 runs (144 atoms): 1,433 to 3,733 s each on 32 vCPUs (AMD EPYC, Intel Xeon).", "r²SCAN relaxation after a trajectory, in VASP, 5 runs (144 atoms): 473 to 3,977 s each on 32 vCPUs (AMD EPYC, Intel Xeon).", "single points in VASP (r²SCAN, PBEsol, RPBE), 3 runs (144 atoms): 171 to 408 s each on 32 vCPUs (AMD EPYC, Intel Xeon).", "single point in VASP (r²SCAN), 4 runs (144 atoms): 349 to 679 s each on 32 vCPUs (AMD EPYC, Intel Xeon).", "single points in VASP (r²SCAN, HSE06), 3 runs (144 atoms): 1,754 to 2,539 s each on 32 vCPUs (Intel Xeon).", "r²SCAN single point in VASP, with Bader's charges by critic2 (144 atoms): 167 s on 32 vCPUs (Intel Xeon)."]}